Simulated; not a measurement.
{"formula": "RbSiH3", "space_group": "P2_1/m", "property": "Bader charges", "method": {"name": "r²SCAN, with Bader's analysis of the density", "program": "our DFT code", "known_error": "In our tests on over 100 crystals, our DFT code's and VASP's mean charges of an element differed by 0.01 e in the median, and by about 0.3 e at most, in perchlorates, where our DFT code's match a calculation with all the electrons."}, "notes": ["A Bader charge is not an oxidation state: in a salt it's usually smaller, and in an alloy it also counts how the atoms share the space.", "Our own script averages the atoms' charges, and gives any maximum of the density on a bond between two like atoms of a non-metal or metalloid to those atoms.", "The remaining notes are on the crystal's structure and ground state.", "The gap in r²SCAN is typically 20 to 30% too narrow, by our tests."], "structure": {"cell": {"a": 4.946, "b": 5.512, "c": 7.106, "beta": 109.05}, "sites": [["Rb", "2e", 0.1119, 0.25, 0.2481], ["Si", "2e", 0.4293, 0.25, 0.8165], ["H", "2e", 0.131, 0.25, 0.838], ["H", "4f", 0.3535, 0.0463, 0.6589]], "relaxed_in": "r²SCAN", "starting_structure": "a calculated one from the Open Quantum Materials Database"}, "values": {"mean_charges_e": {"Rb": 0.83, "Si": 1.36, "H": -0.73}, "mean_basin_volumes_Å3": {"Rb": 28.8, "Si": 20.9, "H": 13.7}}, "ground_state": {"method": "r²SCAN", "program": "our DFT code", "energy_above_hull_meV_per_atom": 42, "magnetic_order": "none"}, "run_times": {"this_property": ["Our DFT code, r²SCAN single point with Bader charges (10 atoms, 200 k-points): 9 s on 4 vCPUs (AMD EPYC)."]}}